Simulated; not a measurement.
{"formula": "Cu2HgSnSe3S", "space_group": "Cm", "property": "point defect", "of": {"defect": "Sb on Sn's site"}, "method": {"name": "HSE06 supercell at one k-point, with the atoms held where r²SCAN left them after a search in PBEsol, and corrected for its size", "program": "VASP 6.6.1, with our DFT code for the band gap and the permittivities, and pydefect 0.10.1 for the correction", "known_error": "Twenty donors' levels were 0.13 eV from measured ones on average, but the eight deeper than 0.1 eV were 0.3 off and the worst 1.2; those tests had no host whose gap r²SCAN closes."}, "notes": ["Charges from +1 to −1 were calculated, in a supercell of 48 atoms whose images lie 10.8 Å apart. There, at one mean-value k-point, away from Γ, VASP relaxed eleven defect structures with PBEsol, and then, with r²SCAN, the best at each charge that the defect held. A relaxation stops, often at its first step in the second functional, once it is predicted to gain under 4 meV more in the first or 8 meV in the second, and that gain is counted. One that runs out of steps may have up to 50 meV left. The size correction (after Kumagai and Oba) uses a static permittivity of 16.1 to 18.6 by axis, from our DFT code's perturbation theory with r²SCAN. That functional gives this crystal next to no gap, so the permittivity is a rough one, from a coarse k-mesh that avoids the points of high symmetry.", "Only the nearest neighbours are listed, so longer bonds may be left out.", "The remaining notes are on the crystal's structure and ground state.", "r²SCAN puts Cu's and Ag's filled d levels too high, so such a compound's gap is typically 0.6 to 1.1 eV too narrow, and can close."], "caution": "Some of these results are doubtful; see the notes after them.", "structure": {"cell": {"a": 8.185, "b": 8.199, "c": 6.979, "beta": 125.59}, "sites": [["Cu", "4b", 0, 0.2354, 0], ["Hg", "2a", 0.4898, 0, 0.4815], ["Sn", "2a", 0.9987, 0, 0.4839], ["Se", "2a", 0.611, 0, 0.1987], ["Se", "4b", 0.1371, 0.2431, 0.7715], ["S", "2a", 0.0982, 0, 0.2107]], "relaxed_in": "r²SCAN", "starting_structure": "a calculated one from the Open Quantum Materials Database"}, "values": {"host_band_gap_eV": 0.41, "stable_charges": [1, 0], "further_charges_may_be_stable": true, "transition_levels": [{"charges": "+1/0", "above_valence_band_eV": null, "below_conduction_band_eV": null}]}, "ground_state": {"method": "r²SCAN", "program": "our DFT code", "energy_above_hull_meV_per_atom": 11, "magnetic_order": "none"}, "notes_on_the_results": {"notes": ["VASP then ran HSE06 on two of the defect's structures and on the perfect cell, with the atoms held. Those are the states that were stable in r²SCAN or might become so, and the hybrid hasn't tested any other charge. The valence-band top is the perfect cell's highest level, moved by r²SCAN's step from its k-point to the true top, and the gap of 0.4 eV is HSE06's by our DFT code. Spin–orbit coupling is left out, and may narrow that gap by up to a few tenths of an eV.", "As the Fermi level rises through the gap, the defect's charge goes from +1 to 0. (+1/0) isn't settled: at a charge of 0, not every starting structure settled in the search for a distortion that traps its electron. It isn't known whether the defect can turn negative.", "Counting from the valence-band top, the study from r²SCAN's energies, in the same gap, has (+1/0) not settled.", "At a charge of +1, it has 1 S at 2.50 Å and 3 Se at 2.60 Å, where Sn had 1 S at 2.47 Å and 3 Se at 2.58 Å.", "These further numbers aren't settled. By HSE06's own states, at +1 and 0, (+1/0) lies 0.23 eV inside the conduction band.", "In r²SCAN the crystal's bands meet or nearly do, so its step to the valence-band top is rough."]}, "run_times": {"this_property": ["Our DFT code, r²SCAN single point (8 atoms, 60 k-points): 9 s on 4 vCPUs (Intel Xeon 6975P-C).", "Our DFT code, HSE06 single point with band energies, 2 runs (8 atoms, 75 k-points): 86 s (bands at 5 k-points) and 2.2 min (bands at 3 k-points) on 16 vCPUs (AMD EPYC).", "Our DFT code, HSE06 single point (8 atoms, 75 k-points): 80 s on 16 vCPUs (AMD EPYC).", "Our DFT code, r²SCAN single point with band energies (8 atoms, 100 k-points, bands at 4 k-points): 17 s on 4 vCPUs (Intel Xeon 6975P-C).", "Our DFT code, r²SCAN DFPT permittivity and Born charges with their ground state (8 atoms, 45 k-points): 6.6 min on 4 vCPUs (AMD EPYC 9R45).", "Our DFT code, r²SCAN DFPT Γ-point phonons with their ground state (8 atoms, 45 k-points): 35 min on 4 vCPUs (AMD EPYC 9R45).", "pydefect, finite-size charge corrections, 11 runs: 2 to 4 s each on 4 vCPUs (Intel Xeon), summing to 31 s.", "Its runs, timed or not, include those on the perfect crystal, and the semilocal search for the defect's structures."]}}